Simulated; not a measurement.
{"formula": "ScAu", "space_group": "Pm-3m", "property": "relaxed structure and ground state", "method": {"name": "r²SCAN0", "program": "dft", "in_general": "The crystal is relaxed with density functional theory in a plane-wave PAW code, using r²SCAN0, a hybrid of r²SCAN with a quarter of exact exchange, with spin. DFT starts from a learned potential's guess (PET-MAD or PET-OMat) where that lies near the starting structure, and from the starting structure too where the guess goes far. A few collinear magnetic orders are tried wherever a moment survives, and the relaxation keeps the starting symmetry unless such an order lowers it. All this is at 0 K, for perfectly ordered crystals, without zero-point energy, spin–orbit coupling, a Hubbard U or long-range dispersion forces. Here r²SCAN relaxes each crystal first and searches its magnetic orders. r²SCAN0 then relaxes it again on a coarser k-mesh, and its energy is corrected to the usual mesh by the change that r²SCAN shows between the two. In HSE06, where we tested it, that leaves an error of about 2 meV per atom in an insulator, and up to 20 in a metal. Where both functionals give a crystal no moments and a gap of over 0.15 eV, and r²SCAN shows that the coarser mesh displaces its structure, that is corrected in the same way."}, "notes": ["r²SCAN0 began from r²SCAN's result, and ran on a coarser k-mesh. Its energy is corrected to the usual mesh by the change that r²SCAN shows between the two, which in a metal leaves it uncertain by 5 to 20 meV per atom."], "values": {"volume_Å3_per_atom": 19.3, "density_g_per_cm3": 10.41, "formation_energy_eV_per_atom": -0.856, "band_gap_eV": 0.0, "magnetic_order": "none"}, "structure": {"cell": {"a": 3.38}, "sites": [["Sc", "1a", 0, 0, 0], ["Au", "1b", 0.5, 0.5, 0.5]], "relaxed_in": "r²SCAN0", "starting_structure": "a measured one from the Crystallography Open Database", "before_relaxation": {"space_group": "Pm-3m", "cell": {"a": 3.37}, "sites": [["Sc", "1a", 0, 0, 0], ["Au", "1b", 0.5, 0.5, 0.5]]}}, "measured": ["Measured at an unlisted temperature: a = 3.370 Å (Transactions of the Metallurgical Society of AIME 224, 1082, 1962; COD 1510291). The relaxed volume is 0.9% larger."], "notes_on_the_results": {"notes": ["Relaxed ScAu: space group Pm-3m, 2 atoms in the primitive cell, 19.30 Å³ per atom, 10.41 g/cm³", "Neighbours: Sc has 8 Au at 2.93 Å and 6 Sc at 3.38 Å. Au has 8 Sc at 2.93 Å and 6 Au at 3.38 Å.", "Formation energy: −0.856 eV per atom, from hcp Sc (space group P6_3/mmc, ferromagnetic in the lowest state that our search found in r²SCAN0, unlike the real metal) and fcc Au (space group Fm-3m).", "Magnetism: no moments. No lower state with moments came from a search in r²SCAN.", "r²SCAN had relaxed the crystal to 19.38 Å³ per atom.", "Band gap (r²SCAN0): none, so it is a metal."]}, "run_times": {"this_calculation": ["r²SCAN single point, 12 runs: from 1 s (2 atoms, 1,372 k-points, light settings) to 22 s (4 atoms, 1,024 k-points, spin-polarised, light settings) on 4 vCPUs, summing to 59 s.", "r²SCAN relaxation, 2 runs (2 atoms, 4 steps): 6 s (2,916 k-points) and 9 s (5,488 k-points) on 4 vCPUs (AMD EPYC).", "r²SCAN0 relaxation (2 atoms, 1,024 k-points, 4 steps): 5.3 min on 16 vCPUs (AMD EPYC).", "Together these used 89 vCPU-minutes."]}}